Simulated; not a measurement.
{"formula": "NaCo3(HAsO4)2(AsO4)", "space_group": "C2/c", "property": "electric field gradients and quadrupole couplings", "method": {"name": "r²SCAN+U (U = 2.3 eV on Co)", "program": "dft", "known_error": "In our tests on 74 crystals, none a known magnet or with a U, 83 quadrupole couplings lay typically 10% from the measured ones, but small ones can be far off, and in four salts with nearly degenerate d orbitals Fe's Mössbauer splittings were mostly 1.6 to 3 times too large."}, "notes": ["The gradients are for atoms at rest. Vzz is the tensor's principal value of largest size. A coupling is the size of eQVzz/h, for the isotope's tabulated quadrupole moment Q (Stone, IAEA, INDC(NDS)-0833, 2021). A site's number counts its element's sites in the structure's order.", "The gradients are those of the magnetic state, whose order, uneven filling of the orbitals or slight distortion can give a site a gradient or an asymmetry that the structure's symmetry forbids. Where it makes a site's atoms differ, the largest is given. An NQR line leaves out the hyperfine field of that order, which would split it.", "Our tests had no ²H. Where water or a CH₃, NH₃ or NH₄ group turns, a measured coupling is an average, and can be far smaller.", "The remaining notes are on the crystal's structure and ground state.", "In our tests on oxides, the gap in r²SCAN with a U missed measured ones by 0.5 eV on average, and was about as often too wide as too narrow.", "r²SCAN+U can choose the wrong magnetic order, or give one to a crystal that really has none."], "caution": "Some of these results are doubtful; see the notes after them.", "values": {"sites": {"Na": {"Vzz_1e21_V_per_m2": 2.12, "asymmetry": 0.22, "isotope": "23Na", "quadrupole_coupling_size_MHz": 5.34, "highest_NQR_line_MHz": 2.69}, "Co1": {"Vzz_1e21_V_per_m2": -8.3, "asymmetry": 0.34, "isotope": "59Co", "quadrupole_coupling_size_MHz": 84.3, "highest_NQR_line_MHz": 17.9}, "Co2": {"Vzz_1e21_V_per_m2": 9.24, "asymmetry": 0.33, "isotope": "59Co", "quadrupole_coupling_size_MHz": 93.8, "highest_NQR_line_MHz": 19.9}, "H": {"Vzz_1e21_V_per_m2": 1.04, "asymmetry": 0.49, "isotope": "2H", "quadrupole_coupling_size_MHz": 0.072, "highest_NQR_line_MHz": 0.063}, "As1": {"Vzz_1e21_V_per_m2": -1.97, "asymmetry": 0.55, "Vzz_axis": "at 83° to its shortest bond (to O)", "isotope": "75As", "quadrupole_coupling_size_MHz": 14.8, "highest_NQR_line_MHz": 7.78}, "As2": {"Vzz_1e21_V_per_m2": 6.42, "asymmetry": 0.37, "Vzz_axis": "towards a neighbouring O", "isotope": "75As", "quadrupole_coupling_size_MHz": 48.3, "highest_NQR_line_MHz": 24.7}, "O1": {"Vzz_1e21_V_per_m2": 13.3, "asymmetry": 0.41, "isotope": "17O", "quadrupole_coupling_size_MHz": 8.22, "highest_NQR_line_MHz": 2.39}, "O2": {"Vzz_1e21_V_per_m2": 12.8, "asymmetry": 0.53, "isotope": "17O", "quadrupole_coupling_size_MHz": 7.93, "highest_NQR_line_MHz": 2.27}, "O3": {"Vzz_1e21_V_per_m2": -12.5, "asymmetry": 0.84, "isotope": "17O", "quadrupole_coupling_size_MHz": 7.75, "highest_NQR_line_MHz": 2.1}, "O4": {"Vzz_1e21_V_per_m2": 13.3, "asymmetry": 0.26, "isotope": "17O", "quadrupole_coupling_size_MHz": 8.23, "highest_NQR_line_MHz": 2.44}, "O5": {"Vzz_1e21_V_per_m2": 13.3, "asymmetry": 0.41, "isotope": "17O", "quadrupole_coupling_size_MHz": 8.26, "highest_NQR_line_MHz": 2.4}, "O6": {"Vzz_1e21_V_per_m2": 13.5, "asymmetry": 0.4, "isotope": "17O", "quadrupole_coupling_size_MHz": 8.36, "highest_NQR_line_MHz": 2.44}}}, "structure": {"cell": {"a": 12.037, "b": 12.39, "c": 6.789, "beta": 113.03}, "sites": [["Na", "4e", 0, -0.0065, 0.25], ["Co", "4e", 0, 0.7166, 0.25], ["Co", "8f", 0.2062, 0.1617, 0.6151], ["H", "8f", 0.1145, 0.4941, 0.8068], ["As", "4e", 0, 0.3146, 0.25], ["As", "8f", 0.2173, 0.1145, 0.1117], ["O", "8f", 0.0341, 0.2379, 0.4745], ["O", "8f", 0.1167, 0.3973, 0.2726], ["O", "8f", 0.1316, 0.4087, 0.8377], ["O", "8f", 0.1461, 0.0037, 0.5957], ["O", "8f", 0.152, 0.1773, 0.8737], ["O", "8f", 0.2124, 0.1878, 0.3152]], "relaxed_in": "r²SCAN+U (U = 2.3 eV on Co)", "starting_structure": "a calculated one from the Materials Project"}, "ground_state": {"method": "r²SCAN+U", "program": "dft", "energy_above_hull_meV_per_atom": 0, "magnetic_order": "antiferromagnetic"}, "notes_on_the_results": {"notes": ["By Löwdin's projections, As1's p orbital along the axis of Vzz holds 0.68 electrons, and the two across it 0.65 each on average; As2's p orbital along the axis of Vzz holds 0.66 electrons, and the two across it 0.66 each on average. These counts move charge from anions to cations, so they compare only between sites with like neighbours, and to about 0.03 electron. In our tests an imbalance of under 0.2 electron followed the gradient poorly.", "Where the asymmetry is near 1, Vzz's sign and axis say little.", "The remaining notes are on the crystal's structure and ground state.", "The electrons with a U may settle in several states, and this is the lowest that a search found in this cell."]}, "run_times": {"this_property": ["r²SCAN+U single point with electric field gradients (84 atoms, 48 k-points, spin-polarised): 11 min on 16 vCPUs (Intel Xeon).", "r²SCAN+U single point (84 atoms, 48 k-points, spin-polarised): 15 min on 16 vCPUs (Intel Xeon).", "Together these used 6.8 vCPU-hours."]}}